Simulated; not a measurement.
{"formula": "LaMgAl", "space_group": "P6_3mc", "property": "Bader charges", "method": {"name": "r²SCAN, with Bader's analysis of the density", "program": "our DFT code", "known_error": "In our tests on over 100 crystals, our DFT code's and VASP's mean charges of an element differed by 0.01 e in the median, and by about 0.3 e at most, in perchlorates, where our DFT code's match a calculation with all the electrons."}, "notes": ["A Bader charge is not an oxidation state: in a salt it's usually smaller, and in an alloy it also counts how the atoms share the space.", "Our own script averages the atoms' charges, and gives any maximum of the density on a bond between two like atoms of a non-metal or metalloid to those atoms.", "Electrons between the atoms, as in an electride, count as an atom's unless the density has a maximum there."], "values": {"mean_charges_e": {"La": 1.17, "Mg": 1.21, "Al": -2.38}, "mean_basin_volumes_Å3": {"La": 27.1, "Mg": 10.2, "Al": 44.3}}, "structure": {"cell": {"a": 4.923, "c": 7.774}, "sites": [["La", "2a", 0, 0, 0], ["Mg", "2b", "1/3", "2/3", 0.2229], ["Al", "2b", "1/3", "2/3", 0.786]], "relaxed_in": "r²SCAN", "starting_structure": "a calculated one from the Alexandria database"}, "ground_state": {"method": "r²SCAN", "program": "our DFT code", "energy_above_hull_meV_per_atom": 48, "magnetic_order": "none"}, "notes_on_the_results": {"notes": ["The remaining notes are on the crystal's structure and ground state.", "Another structure of this formula, one built by analogy with a form of YMgAl, in space group P-62m, lies 39 meV per atom below the crystal."]}, "run_times": {"this_property": ["Our DFT code, r²SCAN single point with Bader charges (6 atoms, 700 k-points): 15 s on 4 vCPUs (Intel Xeon)."]}}